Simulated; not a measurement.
{"formula": "V5MnRu6", "space_group": "Cmmm", "property": "orbital make-up of the electronic states", "method": {"name": "r²SCAN, with Löwdin's projections of the states", "program": "our DFT code", "known_error": "In our tests on 61 crystals, our DFT code and VASP agreed within 0.05 eV on a centre and 1 point on a share nine times in ten, but another choice of orbitals often changes a share by 10 to 60% of itself, and typically moves a centre by 0.1 eV, or by 0.3 for an early metal's d and 0.7 for a metal's p."}, "notes": ["Our DFT code projects the states on free atoms' orbitals, made orthogonal by Löwdin's method, and our own script averages over energy, so counts and shares are approximate.", "A shell's centre is the mean energy of the middle 80% of its filled states, over all its element's atoms, and its marks are the means around their 10% and 90% points. Its count includes its share of the bonds, so a formally empty shell has one too.", "Energies are from the Fermi level, and states are counted down to −12 eV, or −17 for V 3d. A shell may have gaps between its marks, so its centre is a mean and needn't be a level. Weight in a distant band can pull a mark far out, and the centre too.", "Densities of states are of both spins, and are converged to about 5%, except beside narrow peaks and in dips. Those at the Fermi level are averaged over about 0.1 eV, so beside a steep edge they take in its tail.", "The rest of the states lies in shells that aren't named, such as most elements' outer s, or in no orbital, as between the atoms. Most metals' empty p shells aren't projected on, so their neighbours' counts and shares take in part of that weight.", "The remaining notes are on the crystal's structure and ground state.", "r²SCAN can give a metal moments that are too large, or that the real one lacks, and can choose the wrong order."], "values": {"filled_shells": {"V 3d": {"electrons_per_atom": 3.8, "centre_eV": -2.8, "lower_mark_eV": -5.0, "upper_mark_eV": -0.5}, "Mn 3d": {"electrons_per_atom": 5.5, "centre_eV": -3.11, "lower_mark_eV": -5.1, "upper_mark_eV": -1.0}, "Ru 4d": {"electrons_per_atom": 7.3, "centre_eV": -3.47, "lower_mark_eV": -5.2, "upper_mark_eV": -1.5}}, "states_at_the_fermi_level_per_eV_per_atom": 0.8, "mean_states_per_eV_per_atom_in_ranges_from_the_fermi_level": {"−1.5 to 0 eV": 0.62, "−0.3 to 0 eV": 0.68, "0 to 0.3 eV": 0.98, "0 to 1.5 eV": 1.78}, "shares_at_the_fermi_level_percent": {"V 3d": 64, "Ru 4d": 29, "Mn 3d": 2, "the rest": 6}, "states_at_the_fermi_level_per_eV_per_atom_of_its_element": {"V 3d": 1.22, "Mn 3d": 0.2, "Ru 4d": 0.46}}, "structure": {"cell": {"a": 4.233, "b": 12.693, "c": 5.995}, "sites": [["V", "2a", 0, 0, 0], ["V", "4i", 0, 0.3324, 0], ["V", "4j", 0, 0.3378, 0.5], ["Mn", "2d", 0, 0, 0.5], ["Ru", "4l", 0, 0.5, 0.2465], ["Ru", "8n", 0, 0.1693, 0.2509]], "relaxed_in": "r²SCAN", "starting_structure": "a calculated one from the Alexandria database"}, "ground_state": {"method": "r²SCAN", "program": "our DFT code", "energy_above_hull_meV_per_atom": 14, "magnetic_order": "ferromagnetic"}, "notes_on_the_results": {"notes": ["Within 1.5 eV of the Fermi level the density of states, per eV and atom and averaged over about 0.1 eV, is highest (2.39) at +0.80 eV. Within 1.5 eV of the Fermi level it is lowest (0.41) at −0.45 eV."]}, "run_times": {"this_property": ["Our DFT code, r²SCAN single point with density of states (12 atoms, 486 k-points, 2,816-point k-mesh for the density of states, spin-polarised): 2.0 min on 16 vCPUs (AMD EPYC)."]}}